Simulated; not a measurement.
{"formula": "Cs2SiOSe2", "space_group": "C2/m", "property": "spin–orbit splittings at the band edges", "method": {"name": "r²SCAN with spin–orbit coupling", "program": "dft", "known_error": "In our tests on 11 semiconductors with no atom heavier than tellurium, r²SCAN's split-off energies were typically 5% under the measured ones (in Carrier and Wei, arXiv:cond-mat/0403409), while its gaps are usually too narrow, and its spin splittings have had only one test against measurement (Sakano et al., arXiv:1205.3005)."}, "notes": ["The bands, and so the gap, were made self-consistent with spin–orbit coupling, with no atom moved.", "The crystal has an inversion, which with time reversal keeps every level twofold, so no band's spins are split.", "Coordinates of k are in the reciprocal axes of the conventional cell.", "The remaining notes are on the crystal's structure and ground state.", "The gap in r²SCAN+rVV10 is typically 20 to 30% too narrow, by our tests."], "values": {"r²SCAN_gap_without_the_coupling_eV": 3.4, "r²SCAN_gap_with_the_coupling_eV": 3.36, "valence_top_at": "zone-boundary point k = (1, 0, −0.5)", "conduction_bottom_at": "Γ", "valence_spin_splitting_meV": 0, "valence_spin_splitting_coefficient_α_eV_Å": 0, "conduction_spin_splitting_meV": 0, "conduction_spin_splitting_coefficient_α_eV_Å": 0}, "structure": {"cell": {"a": 14.35, "b": 7.148, "c": 10.098, "beta": 130.94}, "sites": [["Cs", "4i", 0.0656, 0, 0.3138], ["Cs", "4i", 0.2862, 0, 0.1893], ["Si", "4i", 0.4037, 0, 0.8479], ["O", "4g", 0, 0.3332, 0], ["Se", "4i", 0.2197, 0, 0.7732], ["Se", "4i", 0.3989, 0, 0.6242]], "relaxed_in": "r²SCAN+rVV10", "starting_structure": "a calculated one from the Open Quantum Materials Database"}, "ground_state": {"method": "r²SCAN+rVV10", "program": "dft", "energy_above_hull_meV_per_atom": 70, "magnetic_order": "none"}, "notes_on_the_results": {"notes": ["Without the coupling, neither edge is a threefold level that lies clear of the other bands, so no split-off energy is given."]}, "run_times": {"this_property": ["r²SCAN single point, 2 runs (12 atoms): 9 s (36 k-points) and 28 s (108 k-points) on 4 vCPUs (Intel Xeon).", "r²SCAN single point with band energies (12 atoms, 36 k-points, bands at 61 k-points): 16 s on 16 vCPUs (Intel Xeon).", "r²SCAN single point with band energies (12 atoms, 36 k-points, bands at 10 k-points): 15 s on 4 vCPUs (Intel Xeon).", "r²SCAN+SOC single point with band energies (12 atoms, 36 k-points, with a search for the band edges over many further k-points): 28 s on 16 vCPUs (Intel Xeon).", "Together these used 15 vCPU-minutes."]}}